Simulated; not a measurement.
{"formula": "NaCaOF", "space_group": "P4/mmm", "property": "refractive index and optical absorption", "method": {"name": "r²SCAN by independent particles, moved to HSE06's gap, without excitons, local fields, phonons or spin–orbit coupling", "program": "dft", "known_error": "In our tests on 54 crystals with direct gaps over 1.2 eV, it missed the refractive index measured below the gap by 3% on average, while Abbe numbers were about a quarter too high, and absorption near the edge was often only half the measured."}, "notes": ["The remaining notes are on the crystal's structure and ground state.", "The gap in r²SCAN is typically 20 to 30% too narrow, by our tests."], "structure": {"cell": {"a": 3.321, "c": 4.766}, "sites": [["Na", "1a", 0, 0, 0], ["Ca", "1d", 0.5, 0.5, 0.5], ["O", "1b", 0, 0, 0.5], ["F", "1c", 0.5, 0.5, 0]], "relaxed_in": "r²SCAN", "starting_structure": "a calculated one from the Alexandria database"}, "values": {"refractive_index_at_long_wavelengths": 1.61, "electronic_permittivity": 2.58, "refractive_index_at_589_nm": 1.63, "refractive_index_at_589_nm_by_polarisation": {"across c": 1.66, "along c": 1.57}, "birefringence_at_long_wavelengths": 0.083, "birefringence_at_589_nm": 0.089, "abbe_number": 46, "onset_of_direct_absorption_at_1_per_μm_eV": 5.24, "onset_above_band_gap_eV": 0.08, "onset_of_direct_absorption_at_10_per_μm_eV": 6.11, "direct_absorption_at_589_nm_per_μm": 0, "efficiency_of_an_ideal_solar_cell_0.5_μm_thick_by_direct_absorption_percent": 0.0}, "ground_state": {"method": "r²SCAN", "program": "dft", "energy_above_hull_meV_per_atom": 57, "magnetic_order": "none"}, "notes_on_the_results": {"notes": ["Every transition is moved up by 0.97 eV, which makes the least direct gap 5.16 eV, as in HSE06. That is also its band gap.", "The transition across r²SCAN's least direct gap, at Γ, is allowed: its Kane energy 2|p|²/m is 1.58 eV, as a mean over polarisations (2.4 across c and 0.00 along c). That is summed over the 2 transitions within about 0.03 eV of the lowest.", "Some polarisation reaches 1 per μm at 5.20 eV, and at 5.94 eV all of them do, a spread of 0.73 eV. By axis, it is first reached at 5.20 eV across c and 5.94 eV along c.", "Up to 12 eV, the mean ε₂, smoothed by 0.1 eV, has a peak of 4.0 at 10.6 eV.", "The onsets share the error of HSE06's gap. In our tests on crystals other than halides to which it gave 4 to 6 eV, HSE06 missed 14 measured band gaps by 0.4 eV on average, nearly always too narrow, and 28 edges of absorption by as much, either way."]}, "run_times": {"this_property": ["HSE06 single point with band energies (4 atoms, 108 k-points, bands at 1 k-point): 7 s on 16 vCPUs (Intel Xeon).", "r²SCAN single point with independent-particle optics (4 atoms, 294 k-points, 147-point k-mesh for the optics, 34 bands, k·p interpolation between the k-points): 22 s on 4 vCPUs (Intel Xeon).", "r²SCAN single point with independent-particle optics (4 atoms, 294 k-points, 1 k-point for the optics, 13 empty bands): 6 s on 4 vCPUs (Intel Xeon).", "Together these used 3.7 vCPU-minutes."]}}